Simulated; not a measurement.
{"material": "Ti₂AlC on α-Ga₂O₃(0001)", "family": "contacts to zinc oxide and gallium oxide", "design": {"semiconductor": "alpha-Ga2O3", "face": "(0001)", "contact": "Ti2AlC"}, "name": "Ti₂AlC on α-Ga₂O₃(0001)", "semiconductor": "alpha-Ga2O3", "semiconductor_face": "(0001)", "contact": "Ti2AlC", "contact_structure": "MAX phase", "contact_space_group": "P6_3/mmc", "spin": "none, so any magnetic order is left out", "terminating_element": null, "segregated_element": null, "method": "Periodic cells of alternating semiconductor and contact, each with two interfaces and its own orientation of the contact, which takes the strain. The learned potential PET-MAD chose each cell's endings and arrangement. Our DFT code then relaxed all but the semiconductor's middle in r²SCAN (PAW, 480 eV). A barrier joins r²SCAN's Fermi level to the bulk's HSE06 band edges through the electrostatic potential in that middle, with spin–orbit coupling in the valence edge. It and the interface energy are means of the cell's two interfaces. The interface energy is against the bulk semiconductor and the strained contact, whose strain energy is the learned potential's, at the chemical potentials given, which are in the middle of any range that is left free, and against the pure element for any added atoms. That with no reservoir has each cell at the potentials that favour it least, of those that the two crystals allow. A relaxation has settled once its forces are under 0.12 eV/Å and the next step promises under 0.03 eV, or once they are under 0.35 eV/Å and two steps have gained under 0.03 eV.", "check_against_measurements": {"summary": "This method failed its comparison with measurements on such contacts. Against published electron barriers of 28 contacts on ZnO and β-Ga₂O₃, it was 0.57 eV off (root mean square), and 0.28 eV too low on average. The difference between two contacts was 0.75 eV off, which is worse than the 0.25 eV of predicting none, as it makes barriers vary with the metal far more than measured ones do. Compounds and interface energies are unchecked. That comparison came before the search was made to favour stoichiometric faces, and a rerun of most of its cases was still worse than predicting none. The calculated gaps of ZnO and β-Ga₂O₃ are only 2.50 and 4.19 eV, against a measured 3.35 (as quoted in Allen's thesis, University of Canterbury, 2008) and 4.88 (as quoted by Mock et al., Physical Review B 96, 245205, 2017), so hole barriers are probably too low. So these values are this method's, and aren't known to be a real contact's.", "properties": {}}, "notes": ["every interface is clean and at 0 K; the search lets the outer 3 to 4 Å of each crystal mix, which for a reactive metal can take up most or all of the contact, as that may be only 11 Å thick", "the search is short and can miss the lowest arrangement, and the barriers have no image lowering or band bending", "the k-mesh is shifted to leave out the zone's centre, so states at a band's very edge aren't sampled; a negative barrier means that the Fermi level lies in the band, and its size is rough", "VASP supplied the band edges' small steps from the k-mesh to the true extrema, and the spin–orbit shift", "in choosing the cells, any more or less O than a stoichiometric face has was priced at whichever end of the semiconductor's range of chemical potentials favours it least"], "caution": "Some of these results are doubtful; see the notes after them.", "electron_barrier_eV": -0.07, "hole_barrier_eV": 4.7, "hse06_band_gap_eV": 4.62, "interface_energy_J_per_m2": -4.17, "interface_energy_with_no_reservoir_J_per_m2": -0.64, "values_are": "means over the cells", "cells_without_a_result": 0, "barrier_standard_error_eV": 0.27, "barrier_standard_error_is": "from the 0.27 eV by which such a contact's cells usually scatter", "chemical_potentials_against_the_elements_eV": {"Ga": -2.59, "O": -1.72, "Ti": -0.55, "Al": -1.1, "C": -1.1}, "cells": [{"contact_face": "(0001)", "contact_strains_percent": [-5.8, -5.8], "area_angstrom2": 43.0, "formula": "C18Al12Ga39O65Ti37", "electron_barrier_eV": -0.07, "hole_barrier_eV": 4.7, "interface_energy_J_per_m2": -4.17, "k_mesh": [6, 4, 1], "largest_force_eV_per_angstrom": 0.092, "relaxation_settled": true, "thickest_mixed_layer_angstrom": 1.1, "contact_atoms": 67, "contact_atoms_over_3.6_angstrom_from_the_semiconductors": 42, "structure_from_the_learned_potential": {"lattice_angstrom": [[4.984, 0.0, 0.0], [0.0, 8.633, 0.0], [-1.508, -2.939, 42.054]], "species": ["Ti", "Ti", "Ti", "Ti", "Ti", "Ti", "C", "C", "C", "C", "C", "C", "Ti", "Ti", "Ti", "Ti", "Ti", "Ti", "O", "O", "O", "O", "O", "Ti", "Ga", "Ga", "Ga", "O", "O", "O", "O", "O", "O", "Ga", "Ga", "Ga", "Ga", "O", "O", "O", "O", "O", "O", "Ga", "Ga", "Ga", "Ga", "O", "O", "O", "O", "O", "O", "Ga", "Ga", "Ga", "Ga", "O", "O", "O", "O", "O", "O", "Ga", "Ga", "Ga", "Ga", "O", "O", "O", "O", "O", "O", "Ga", "Ga", "Ga", "Ga", "O", "O", "O", "O", "O", "O", "Ga", "Ga", "Ga", "Ga", "O", "O", "O", "O", "O", "O", "Ga", "Ga", "Ga", "Ga", "O", "O", "O", "O", "O", "O", "Ga", "Ga", "Ga", "Ga", "O", "O", "O", "O", "O", "O", "Ga", "Ga", "Ga", "Ga", "O", "O", "O", "O", "O", "O", "Ti", "Ti", "Ti", "Ti", "Ti", "Ti", "C", "C", "C", "C", "C", "C", "Ti", "Ti", "Ti", "Ti", "Ti", "Ti", "Al", "Al", "Al", "Al", "Al", "Al", "Ti", "Ti", "Ti", "Ti", "Ti", "Ti", "C", "C", "C", "C", "C", "C", "Ti", "Ti", "Ti", "Ti", "Ti", "Ti", "Al", "Al", "Al", "Al", "Al", "Al"], "cartesian_positions_angstrom": [[0.68, 1.494, -15.183], [3.171, 2.937, -15.181], [0.677, 4.382, -15.179], [3.157, 0.052, -15.168], [0.662, 7.246, -15.164], [3.163, 5.82, -15.153], [4.817, 0.049, -13.985], [4.846, 2.938, -13.984], [2.337, 4.378, -13.981], [2.338, 1.5, -13.97], [2.318, 7.254, -13.956], [4.822, 5.813, -13.953], [4.021, 1.489, -12.769], [4.003, 4.325, -12.767], [1.471, 0.047, -12.75], [1.527, 2.966, -12.747], [1.471, 5.808, -12.738], [3.961, 7.284, -12.683], [3.106, 0.16, -11.502], [0.656, 7.236, -11.428], [0.62, 4.348, -11.41], [3.262, 2.854, -11.406], [0.726, 1.606, -11.375], [4.803, 5.832, -10.348], [2.387, 1.422, -10.24], [2.497, 7.053, -9.978], [4.886, 2.861, -9.921], [4.088, 4.401, -9.129], [1.711, 0.0, -9.116], [1.618, 2.752, -9.054], [3.961, 1.432, -9.036], [1.436, 5.744, -9.02], [4.196, 7.074, -8.904], [2.418, 4.303, -8.172], [0.018, 0.008, -8.166], [4.969, 5.796, -7.478], [2.512, 1.428, -7.468], [0.748, 1.316, -6.809], [0.942, 4.308, -6.794], [3.24, 3.019, -6.788], [3.218, 5.614, -6.774], [3.48, 8.622, -6.757], [0.772, 7.347, -6.74], [-0.008, 2.88, -5.902], [2.495, 7.189, -5.892], [4.987, -0.008, -5.294], [2.492, 4.32, -5.303], [1.743, 8.516, -4.517], [4.222, 1.571, -4.534], [1.517, 2.867, -4.538], [4.233, 4.19, -4.525], [1.723, 5.883, -4.523], [4.004, 7.181, -4.522], [2.492, 1.439, -3.657], [0.0, 5.755, -3.657], [0.0, 2.878, -3.064], [2.492, 7.194, -3.064], [0.757, 4.445, -2.24], [3.249, 2.75, -2.24], [0.979, 1.439, -2.24], [3.249, 0.128, -2.24], [0.757, 7.066, -2.24], [3.471, 5.755, -2.24], [2.492, 4.316, -1.417], [0.0, 0.0, -1.417], [2.492, 1.439, -0.823], [0.0, 5.755, -0.823], [4.228, 1.311, 0.0], [1.736, 3.006, 0.0], [4.005, 4.316, 0.0], [1.736, 5.627, 0.0], [4.228, 7.322, 0.0], [1.513, 8.633, 0.0], [0.0, 2.878, 0.823], [2.492, 7.194, 0.823], [2.492, 4.316, 1.417], [4.984, 8.633, 1.417], [3.249, 5.884, 2.24], [0.757, 4.188, 2.24], [3.471, 2.878, 2.24], [0.757, 1.567, 2.24], [3.249, 8.505, 2.24], [0.979, 7.194, 2.24], [0.0, 5.755, 3.064], [2.492, 1.439, 3.064], [0.0, 2.878, 3.657], [2.492, 7.194, 3.657], [1.728, 2.747, 4.521], [4.235, 4.439, 4.522], [1.516, 5.765, 4.522], [4.22, 7.064, 4.521], [1.742, 0.123, 4.522], [4.008, 1.448, 4.522], [2.492, 4.317, 5.298], [4.984, 8.633, 5.298], [0.0, 5.756, 5.895], [2.492, 1.44, 5.894], [3.239, 3.006, 6.768], [0.747, 7.322, 6.768], [0.984, 4.327, 6.768], [3.477, 0.011, 6.768], [3.256, 5.619, 6.77], [0.763, 1.302, 6.77], [4.985, 2.879, 7.478], [2.493, 7.195, 7.478], [2.494, 4.317, 8.165], [0.001, 8.633, 8.165], [4.231, 4.224, 9.022], [1.706, 5.868, 9.021], [1.739, 8.54, 9.022], [4.198, 1.551, 9.021], [1.548, 2.86, 9.023], [4.04, 7.176, 9.024], [2.495, 1.439, 9.931], [0.003, 5.756, 9.931], [0.003, 2.878, 10.228], [2.495, 7.195, 10.228], [3.198, 0.028, 11.351], [0.706, 4.344, 11.351], [0.874, 7.072, 11.351], [3.366, 2.756, 11.351], [0.92, 1.537, 11.352], [3.412, 5.854, 11.352], [1.644, 0.014, 12.75], [4.136, 4.331, 12.75], [1.685, 2.891, 12.75], [4.178, 7.207, 12.75], [1.664, 5.733, 12.751], [4.156, 1.417, 12.751], [3.32, 8.632, 14.026], [0.827, 4.315, 14.026], [0.838, 7.191, 14.026], [3.33, 2.874, 14.026], [3.327, 5.762, 14.026], [0.835, 1.445, 14.026], [2.495, 7.196, 15.198], [0.003, 2.879, 15.198], [0.003, 5.757, 15.201], [2.495, 1.44, 15.201], [2.495, 4.318, 15.209], [0.003, 0.002, 15.209], [1.661, 2.883, 17.526], [4.153, 1.444, 17.527], [1.661, 5.761, 17.527], [4.153, 4.322, 17.526], [1.661, 0.006, 17.527], [4.153, 7.2, 17.527], [4.983, 2.881, 19.845], [2.491, 1.442, 19.845], [4.983, 5.759, 19.845], [2.491, 4.32, 19.844], [4.983, 0.003, 19.845], [2.491, 7.198, 19.846], [0.83, 4.319, 21.044], [3.322, 2.88, 21.044], [0.83, 7.197, 21.045], [3.322, 5.758, 21.045], [0.83, 1.441, 21.045], [3.323, 0.002, 21.045], [1.66, 2.881, 22.25], [4.152, 1.442, 22.252], [1.66, 5.758, 22.251], [4.152, 4.319, 22.251], [1.66, 0.003, 22.252], [4.152, 7.197, 22.252], [4.984, 2.883, 24.574], [2.489, 1.446, 24.573], [4.981, 5.756, 24.571], [2.487, 4.318, 24.574], [4.984, 0.003, 24.57], [2.49, 7.195, 24.57]]}, "structure_relaxed_in_r2scan": {"lattice_angstrom": [[4.984, 0.0, 0.0], [0.0, 8.633, 0.0], [-1.509, -2.907, 42.027]], "species": ["Ti", "Ti", "Ti", "Ti", "Ti", "Ti", "C", "C", "C", "C", "C", "C", "Ti", "Ti", "Ti", "Ti", "Ti", "Ti", "O", "O", "O", "O", "O", "Ti", "Ga", "Ga", "Ga", "O", "O", "O", "O", "O", "O", "Ga", "Ga", "Ga", "Ga", "O", "O", "O", "O", "O", "O", "Ga", "Ga", "Ga", "Ga", "O", "O", "O", "O", "O", "O", "Ga", "Ga", "Ga", "Ga", "O", "O", "O", "O", "O", "O", "Ga", "Ga", "Ga", "Ga", "O", "O", "O", "O", "O", "O", "Ga", "Ga", "Ga", "Ga", "O", "O", "O", "O", "O", "O", "Ga", "Ga", "Ga", "Ga", "O", "O", "O", "O", "O", "O", "Ga", "Ga", "Ga", "Ga", "O", "O", "O", "O", "O", "O", "Ga", "Ga", "Ga", "Ga", "O", "O", "O", "O", "O", "O", "Ga", "Ga", "Ga", "Ga", "O", "O", "O", "O", "O", "O", "Ti", "Ti", "Ti", "Ti", "Ti", "Ti", "C", "C", "C", "C", "C", "C", "Ti", "Ti", "Ti", "Ti", "Ti", "Ti", "Al", "Al", "Al", "Al", "Al", "Al", "Ti", "Ti", "Ti", "Ti", "Ti", "Ti", "C", "C", "C", "C", "C", "C", "Ti", "Ti", "Ti", "Ti", "Ti", "Ti", "Al", "Al", "Al", "Al", "Al", "Al"], "cartesian_positions_angstrom": [[0.683, 1.463, -15.149], [3.169, 2.908, -15.152], [0.685, 4.351, -15.155], [3.156, 0.024, -15.139], [0.675, 7.224, -15.131], [3.168, 5.793, -15.127], [4.818, 0.02, -13.947], [4.844, 2.913, -13.949], [2.345, 4.355, -13.942], [2.336, 1.473, -13.933], [2.325, 7.223, -13.914], [4.835, 5.787, -13.942], [4.014, 1.458, -12.756], [4.012, 4.306, -12.754], [1.479, 0.016, -12.728], [1.522, 2.946, -12.733], [1.48, 5.777, -12.719], [3.971, 7.249, -12.683], [3.102, 0.138, -11.468], [0.657, 7.194, -11.386], [0.595, 4.309, -11.383], [3.284, 2.832, -11.354], [0.737, 1.599, -11.327], [4.742, 5.836, -10.353], [2.388, 1.43, -10.248], [2.502, 7.051, -9.921], [4.885, 2.881, -9.963], [4.081, 4.401, -9.086], [1.727, 0.038, -9.038], [1.612, 2.743, -9.01], [3.963, 1.453, -9.001], [1.411, 5.729, -8.962], [4.208, 7.097, -8.81], [2.409, 4.301, -8.178], [0.01, 0.032, -8.158], [4.978, 5.809, -7.504], [2.498, 1.428, -7.507], [0.749, 1.316, -6.758], [0.941, 4.317, -6.743], [3.225, 3.009, -6.748], [3.23, 5.611, -6.726], [3.471, 8.653, -6.7], [0.773, 7.349, -6.675], [-0.018, 2.882, -5.906], [2.504, 7.194, -5.896], [4.992, -0.004, -5.298], [2.487, 4.321, -5.316], [1.738, 8.513, -4.47], [4.231, 1.571, -4.491], [1.513, 2.876, -4.497], [4.224, 4.187, -4.488], [1.733, 5.879, -4.478], [4.001, 7.192, -4.481], [2.492, 1.439, -3.657], [0.0, 5.755, -3.657], [0.0, 2.878, -3.064], [2.492, 7.194, -3.064], [0.757, 4.445, -2.24], [3.249, 2.75, -2.24], [0.979, 1.439, -2.24], [3.249, 0.128, -2.24], [0.757, 7.066, -2.24], [3.471, 5.755, -2.24], [2.492, 4.316, -1.417], [0.0, 0.0, -1.417], [2.492, 1.439, -0.823], [0.0, 5.755, -0.823], [4.228, 1.311, 0.0], [1.736, 3.006, 0.0], [4.005, 4.316, 0.0], [1.736, 5.627, 0.0], [4.228, 7.322, 0.0], [1.513, 8.633, 0.0], [0.0, 2.878, 0.823], [2.492, 7.194, 0.823], [2.492, 4.316, 1.417], [4.984, 8.633, 1.417], [3.249, 5.884, 2.24], [0.757, 4.188, 2.24], [3.471, 2.878, 2.24], [0.757, 1.567, 2.24], [3.249, 8.505, 2.24], [0.979, 7.194, 2.24], [0.0, 5.755, 3.064], [2.492, 1.439, 3.064], [0.0, 2.878, 3.657], [2.492, 7.194, 3.657], [1.735, 2.749, 4.485], [4.229, 4.445, 4.485], [1.514, 5.756, 4.485], [4.227, 7.066, 4.485], [1.736, 0.128, 4.485], [4.006, 1.44, 4.485], [2.492, 4.317, 5.309], [4.985, 8.633, 5.309], [0.0, 5.756, 5.902], [2.493, 1.439, 5.902], [3.247, 3.01, 6.726], [0.755, 7.327, 6.726], [0.984, 4.318, 6.725], [3.476, 0.001, 6.725], [3.247, 5.624, 6.726], [0.755, 1.307, 6.726], [4.985, 2.878, 7.5], [2.493, 7.195, 7.5], [2.493, 4.317, 8.173], [0.001, 8.634, 8.173], [4.236, 4.222, 8.973], [1.705, 5.875, 8.973], [1.744, 8.538, 8.973], [4.197, 1.558, 8.973], [1.539, 2.856, 8.973], [4.031, 7.172, 8.973], [2.493, 1.44, 9.952], [0.001, 5.756, 9.952], [0.001, 2.879, 10.229], [2.493, 7.195, 10.229], [3.186, 0.036, 11.298], [0.694, 4.352, 11.298], [0.87, 7.058, 11.297], [3.362, 2.742, 11.297], [0.932, 1.542, 11.297], [3.424, 5.858, 11.297], [1.638, 0.012, 12.74], [4.13, 4.328, 12.74], [1.681, 2.892, 12.74], [4.173, 7.209, 12.74], [1.662, 5.732, 12.74], [4.154, 1.416, 12.74], [3.316, 8.633, 13.989], [0.824, 4.316, 13.989], [0.832, 7.192, 13.988], [3.325, 2.875, 13.989], [3.322, 5.762, 13.988], [0.83, 1.445, 13.988], [2.49, 7.195, 15.159], [-0.002, 2.878, 15.16], [-0.002, 5.757, 15.164], [2.49, 1.44, 15.164], [2.49, 4.318, 15.17], [-0.002, 0.001, 15.169], [1.664, 2.879, 17.499], [4.156, 1.44, 17.498], [1.665, 5.757, 17.499], [4.158, 4.318, 17.498], [1.666, 0.001, 17.498], [4.157, 7.196, 17.499], [4.984, 2.878, 19.835], [2.492, 1.44, 19.836], [4.984, 5.757, 19.836], [2.493, 4.318, 19.835], [4.984, 0.002, 19.835], [2.493, 7.196, 19.836], [0.83, 4.318, 21.033], [3.322, 2.879, 21.032], [0.83, 7.196, 21.032], [3.322, 5.757, 21.034], [0.83, 1.44, 21.035], [3.322, 0.001, 21.035], [1.66, 2.879, 22.234], [4.154, 1.441, 22.236], [1.661, 5.758, 22.235], [4.154, 4.317, 22.233], [1.66, 0.001, 22.238], [4.154, 7.196, 22.237], [4.984, 2.882, 24.57], [2.488, 1.446, 24.572], [4.984, 5.757, 24.568], [2.49, 4.317, 24.573], [4.981, -0.0, 24.568], [2.485, 7.194, 24.572]]}}], "notes_on_the_results": {"notes": ["in cell 1 one or more of the contact's atoms have at least four O neighbours, as in their oxide, which the mixed layer's thickness can miss; the barrier is that of this reacted interface", "in cell 1 the two interfaces together hold much more O than the semiconductor's formula gives, as the search could add and remove atoms; a real contact with less O to draw on could have another barrier", "at electron barriers under 0.27 eV the Fermi level is inside r²SCAN's own conduction band, whose electrons may hold the barrier up", "a negative interface energy may mean that the two crystals gain by reacting, or may come from where a free chemical potential was put in its range. The barrier is that of the arrangements found, and another search could give a different one", "the search could add or remove atoms at the chemical potentials given, as if from a reservoir, and the interface energy includes what that gained; had the two crystals been their only source, with pure elements left over, the same cells would give −0.64 J/m², or less if those elements reacted in turn"]}, "run_times": ["structure search with the learned potential PET-MAD, 2 runs (171 to 250 atoms): 1,337 to 1,669 s each on 16 vCPUs (AMD EPYC).", "r²SCAN relaxation in our DFT code (171 atoms): 376 s on 16 vCPUs (Intel Xeon).", "r²SCAN single point in our DFT code (171 atoms): 2,182 s on 16 vCPUs (Intel Xeon)."]}